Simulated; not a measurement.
{"formula": "Os", "space_group": "P6_3/mmc", "property": "relaxed structure and ground state", "method": {"name": "OFR2", "program": "VASP 6.6.1", "in_general": "The crystal is relaxed with density functional theory in VASP, a plane-wave PAW code, using OFR2, a meta-GGA functional that takes the density's Laplacian in place of the orbitals' kinetic energy, with spin. DFT starts from a learned potential's guess (PET-MAD or PET-OMat) where that lies near the starting structure, and from the starting structure too where the guess goes far. A few collinear magnetic orders are tried wherever a moment survives, and the relaxation keeps the starting symmetry unless such an order lowers it. All this is at 0 K, for perfectly ordered crystals, without zero-point energy, spin–orbit coupling, a Hubbard U or long-range dispersion forces. VASP gives the energies, forces and stresses, and our own optimiser moves the atoms and the cell, with the stress corrected for the finite cutoff. In our tests 14 of 17 magnets with up to four atoms gave a result, for 4 to 38 core-hours each, and most larger ones hadn't after three hours on 16 CPUs. Its stress missed its energy's slope by enough to move the volumes of elemental H, Mn and Fe by 4 to 5%, and its forces on Zr were noisy by up to 0.08 eV/Å. Two elements that it doesn't take here converged in it to energies that seem too low by over 0.1 eV per atom, and a compound could do the same."}, "values": {"volume_Å3_per_atom": 13.91, "density_g_per_cm3": 22.7, "formation_energy_eV_per_atom": 0.0, "band_gap_eV": 0.0, "magnetic_order": "none"}, "structure": {"cell": {"a": 2.73, "c": 4.31}, "sites": [["Os", "2c", "1/3", "2/3", 0.25]], "relaxed_in": "OFR2", "starting_structure": "a measured one from the Crystallography Open Database", "before_relaxation": {"space_group": "P6_3/mmc", "cell": {"a": 2.734, "c": 4.32}, "sites": [["Os", "2c", "1/3", "2/3", 0.25]]}}, "measured": ["Measured at an unlisted temperature: a = 2.734 Å and c = 4.320 Å (Zapiski Vserossijskogo Mineralogicheskogo Obshchestva 127, 41, 1998; COD 9017843). The relaxed volume is 0.5% smaller."], "notes_on_the_results": {"notes": ["Relaxed Os: space group P6_3/mmc, 2 atoms in the primitive cell, 13.91 Å³ per atom, 22.70 g/cm³", "Neighbours: Os has 12 Os (6 at 2.67 and 6 at 2.73 Å) [anticuboctahedron].", "Formation energy: 0.000 eV per atom, from hcp Os (space group P6_3/mmc).", "Magnetism: no moments. No lower state came from starting with parallel spins.", "Band gap (OFR2): none, so it is a metal. The density of states at the Fermi level, averaged over about 0.1 eV, is 0.59 per eV per atom."]}, "run_times": {"this_calculation": ["VASP, OFR2 single point, 3 runs (2 atoms, light settings): from 33 s (245 k-points, spin-polarised) to 58 s (1,764 k-points, spin-polarised) on 4 vCPUs (AMD EPYC), summing to 2.1 min.", "The learned potential PET-OMat, finite-difference Hessian to precondition DFT's relaxation, 2 runs (2 atoms): 8 to 10 s each on 4 vCPUs (AMD EPYC).", "VASP, OFR2 relaxation (2 atoms, 2,025 k-points, 2 steps): 80 s on 4 vCPUs (AMD EPYC).", "VASP, OFR2 relaxation (2 atoms, 4,693 k-points, 2 steps): 54 s on 16 vCPUs (Intel Xeon).", "VASP, OFR2 single point with band energies (2 atoms, 1,764 k-points, bands at 300 k-points): 1.8 min on 4 vCPUs (AMD EPYC).", "Together these used 37 vCPU-minutes."]}}